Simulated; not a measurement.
{"material": "amorphous SiO₂/largely crystalline HfO₂ with an oxide layer of 75% Pr and 25% Gd", "family": "dipole layers between amorphous silica and largely crystalline hafnia", "design": {"dopant": "Pr", "codopant": "Gd", "share": 25}, "added_cations_1e14_per_cm2": {"Gd": 1.81, "Pr": 5.44}, "method": "Learned potentials made this structure. NEP89 quenched the two films, and PET-MAD relaxed them, and then, with every mass set to 25 u, melted the middle of the stack at 5000 K, held it at 3200 K for 4.5 ps, cooled it to 1400 K in 9 ps and then to 100 K, and relaxed it. r²SCAN in VASP at 420 eV (PAW, Γ point, dipole correction) then relaxed it for up to 12 steps, towards 0.12 eV/Å. Atoms tagged 0 stayed where the potentials put them, and those tagged 2 moved as one body. A threshold shift is the vacuum step of a blank, which is the same stack with a layer of HfO₂, less this stack's. The learned potential is poor for open 4f shells, so it melted Y in place of Gd, and only the DFT relaxation tells the two apart. There Gd is trivalent, with its 4f electrons held in the core, so their levels are left out of the gap. The learned potential is poor for open 4f shells, so it melted La in place of Pr, and only the DFT relaxation tells the two apart. There Pr is trivalent, with its 4f electrons held in the core, so their levels are left out of the gap. Our DFT code has no PAW file of Eu, Gd or Yb with 4f in the core, so VASP calculated these cells. The undoped ones are our DFT code's.", "check_against_measurements": "This method missed its check: for six elements, differences between mean shifts were 0.32 V off, where 0.25 was allowed and predicting no change gives 0.44. That supports a large change's direction, and not its size. The other quantities are unchecked. Measured with Gd alone, in other stacks: about −0.35 V from a cap of unknown dose, though +0.11 V without the gate's silicon overlayer (Caraveo-Frescas et al., Applied Physics Letters, 2012). No measured shift was compared for Pr.", "limits": "There is no silicon channel, gate metal or fixed charge, and the layer was put at the interface by hand. The potentials have no explicit long-range electrostatics. PET-MAD's energies favour large dipoles more than r²SCAN's do, so it probably exaggerates differences between layers. The slab's free faces can set its gap. The melt's height is fixed by an assumed volume for each oxide, which the added thickness mostly repeats.", "note": "This is one small glass. Its step scatters from glass to glass by 0.6 to 1.2 V, depending on the layer, so only the mean of many is a prediction. A state's shares are of its weight inside VASP's PAW spheres, and another division would give other shares.", "caution": "Some of these results are doubtful; see the notes after them.", "zero_of_the_shifts": "The blank only adds HfO₂ to HfO₂, which should shift nothing, yet its vacuum step lies 0.26 ± 0.05 V from that of the stack with no layer, for an unknown cause. So the zero of these shifts is unsure by about that much, and those from the blank were mostly more negative than the measured ones.", "threshold_shift_of_all_cells_V": {"mean": -0.551, "standard_error": 0.065, "cells": 128, "mean_from_the_stack_with_no_layer": -0.287}, "r2SCAN": {"vacuum_step_hafnia_less_silica_eV": -1.557, "slab_gap_eV": 4.12, "highest_filled_state_shares": {"O": 0.97, "Si": 0.0, "Hf": 0.0, "Pr": 0.03, "Gd": 0.0}, "lowest_empty_state_shares": {"O": 0.14, "Si": 0.0, "Hf": 0.85, "Pr": 0.01, "Gd": 0.0}, "threshold_shift_V": -0.304, "largest_force_left_eV_per_angstrom": 0.108, "dopants": {"Gd": {"effective_coordination_number": 5.04, "oxygen_bond_angstrom": 2.277, "share_of_its_oxygens_on_Si": 0.4, "share_of_its_oxygens_on_Hf": 0.5}, "Pr": {"effective_coordination_number": 5.99, "oxygen_bond_angstrom": 2.441, "share_of_its_oxygens_on_Si": 0.46, "share_of_its_oxygens_on_Hf": 0.5}}, "Si_O_Si_bridges": 42, "oxygens_on_one_Si": 12, "O_O_bonds": 0}, "structure_from_the_learned_potentials": {"cell_angstrom": [10.5, 10.5, 29.0], "elements": "O O O O Si O Si O O O O O Si O O Si Si Si O Si Si O O O Si O Si O O Si O O O Si O O O O O Si Si O O Si O O O O O Si Si O O O O O O Si Si O Si O O O Si Si O O Si O O Si O Hf Hf O O O O O O O O O O O O Hf O O Hf Hf O O O Hf Hf O O Hf O Hf Hf O Hf Hf Hf Hf O O Hf O Hf O O O O O O O O O O Hf O O O O Hf Hf Hf Hf O O O O Hf O Hf O O Hf O O Pr O O Pr O Pr O O O Gd Pr Pr O O O Gd O Pr O O", "tags": "01001111001000010100011011110001001000001110110010001011111100011010110121211222221112211222122211121112112111222212111121112122211212222221211111111111111111111111", "positions_angstrom": [[7.958, 3.794, 7.48], [6.134, 8.487, 9.862], [5.118, 6.359, 5.18], [9.864, 5.05, 5.929], [3.014, 9.352, 9.509], [0.813, 3.269, 9.708], [4.647, 4.424, 9.937], [7.278, 0.035, 12.394], [9.252, 0.925, 7.631], [0.346, 1.408, 5.498], [5.56, 1.507, 11.145], [6.62, 9.999, 7.494], [1.799, 3.466, 8.442], [5.679, 4.941, 7.269], [5.818, 0.955, 5.321], [0.049, 7.928, 11.906], [1.825, 1.175, 6.176], [6.337, 6.966, 10.456], [1.164, 7.209, 6.387], [4.845, 2.131, 5.871], [5.746, 4.946, 5.636], [6.086, 3.7, 9.514], [9.494, 1.46, 15.748], [1.703, 10.051, 6.181], [0.729, 0.222, 11.035], [6.386, 7.02, 12.058], [9.055, 7.362, 14.49], [4.516, 3.968, 11.498], [5.318, 7.782, 7.509], [0.31, 5.913, 6.961], [3.46, 8.271, 5.835], [2.162, 10.465, 10.337], [8.858, 8.914, 8.66], [5.643, 9.071, 8.443], [3.259, 8.123, 10.554], [2.117, 8.838, 8.26], [7.311, 4.863, 5.171], [4.976, 3.59, 5.12], [1.847, 2.175, 7.464], [2.095, 8.552, 6.661], [9.131, 7.392, 9.2], [1.358, 3.754, 12.869], [7.557, 0.514, 9.685], [9.296, 1.217, 6.002], [9.448, 7.248, 12.875], [3.347, 3.939, 9.052], [4.357, 10.012, 8.761], [9.771, 6.56, 7.986], [7.817, 6.596, 9.772], [6.4, 3.652, 7.952], [5.002, 7.804, 5.909], [8.697, 2.614, 5.426], [10.232, 7.381, 10.413], [8.28, 0.032, 5.452], [5.743, 2.818, 13.474], [8.125, 2.26, 11.622], [5.113, 5.991, 9.948], [8.911, 0.036, 8.928], [7.131, 1.053, 11.143], [0.131, 9.523, 11.94], [6.719, 10.214, 5.856], [3.318, 1.574, 5.598], [5.481, 2.404, 7.382], [0.784, 1.487, 12.058], [1.89, 2.221, 13.103], [8.514, 4.124, 5.983], [10.116, 0.472, 9.915], [6.064, 8.851, 5.232], [4.81, 2.506, 12.187], [7.464, 7.232, 14.784], [1.253, 4.799, 7.693], [3.169, 7.78, 12.186], [6.229, 2.467, 22.057], [8.951, 9.518, 19.631], [7.694, 2.464, 23.449], [1.79, 1.725, 14.597], [6.491, 4.358, 16.13], [0.976, 5.967, 22.06], [0.976, 9.471, 22.056], [0.978, 2.47, 22.066], [8.952, 9.48, 21.859], [3.74, 7.721, 23.816], [7.634, 5.243, 18.507], [10.132, 0.72, 20.145], [4.591, 7.65, 20.272], [6.546, 4.212, 23.879], [3.703, 9.481, 21.86], [8.841, 10.188, 16.173], [5.114, 4.156, 20.196], [3.738, 4.219, 23.826], [5.116, 7.715, 22.35], [7.698, 5.964, 23.448], [2.276, 6.311, 18.646], [1.301, 7.72, 23.869], [8.954, 2.468, 21.867], [5.11, 0.717, 22.349], [5.945, 4.102, 17.996], [10.246, 5.998, 18.196], [7.698, 10.065, 17.857], [10.36, 0.72, 22.351], [10.037, 2.891, 18.1], [3.57, 6.102, 16.749], [3.824, 9.373, 19.704], [6.551, 7.715, 23.875], [3.826, 5.745, 19.791], [6.242, 0.774, 18.696], [7.698, 9.469, 23.446], [3.607, 2.66, 19.591], [2.003, 2.253, 18.553], [4.639, 0.767, 20.174], [2.448, 5.967, 23.446], [6.225, 9.466, 22.06], [2.447, 2.468, 23.454], [8.986, 4.219, 23.823], [7.391, 2.568, 18.455], [1.294, 0.717, 23.878], [10.027, 9.251, 17.766], [7.155, 10.44, 15.155], [10.245, 7.826, 20.144], [3.746, 4.329, 18.039], [8.985, 0.716, 23.824], [7.758, 7.839, 19.465], [2.387, 4.243, 20.216], [8.907, 6.172, 19.719], [6.543, 0.717, 23.875], [2.182, 9.102, 18.76], [3.736, 0.72, 23.822], [1.298, 4.221, 23.881], [10.363, 7.72, 22.347], [8.978, 2.33, 19.732], [0.938, 7.768, 17.953], [10.362, 4.216, 22.355], [7.596, 0.632, 20.149], [8.953, 5.97, 21.863], [8.99, 7.721, 23.816], [3.706, 5.965, 21.863], [2.447, 9.472, 23.444], [3.703, 2.472, 21.868], [5.11, 4.213, 22.354], [9.982, 4.238, 20.212], [6.227, 5.963, 22.064], [1.051, 4.297, 18.643], [5.145, 6.207, 18.196], [1.09, 4.172, 16.545], [8.952, 4.301, 16.259], [3.675, 6.398, 12.844], [9.879, 6.188, 15.215], [1.572, 5.619, 14.28], [1.922, 7.224, 16.276], [9.95, 3.618, 11.457], [1.51, 7.438, 12.419], [5.147, 9.556, 18.231], [3.834, 9.022, 12.939], [7.733, 1.865, 13.901], [5.523, 5.373, 13.992], [6.017, 8.948, 13.564], [8.877, 3.665, 13.973], [3.362, 1.901, 12.524], [9.586, 8.811, 14.965], [1.073, 1.992, 16.56], [3.554, 4.931, 15.179], [6.546, 7.772, 17.347], [4.966, 2.209, 18.078], [4.925, 7.207, 15.747]]}, "structure_after_r2SCAN": {"cell_angstrom": [10.5, 10.5, 29.0], "elements": "O O O O Si O Si O O O O O Si O O Si Si Si O Si Si O O O Si O Si O O Si O O O Si O O O O O Si Si O O Si O O O O O Si Si O O O O O O Si Si O Si O O O Si Si O O Si O O Si O Hf Hf O O O O O O O O O O O O Hf O O Hf Hf O O O Hf Hf O O Hf O Hf Hf O Hf Hf Hf Hf O O Hf O Hf O O O O O O O O O O Hf O O O O Hf Hf Hf Hf O O O O Hf O Hf O O Hf O O Pr O O Pr O Pr O O O Gd Pr Pr O O O Gd O Pr O O", "tags": "01001111001000010100011011110001001000001110110010001011111100011010110121211222221112211222122211121112112111222212111121112122211212222221211111111111111111111111", "positions_angstrom": [[7.958, 3.794, 7.48], [6.158, 8.5, 9.858], [5.118, 6.359, 5.18], [9.864, 5.05, 5.929], [3.025, 9.352, 9.496], [0.846, 3.265, 9.716], [4.653, 4.466, 9.9], [7.185, 0.032, 12.393], [9.252, 0.925, 7.631], [0.346, 1.408, 5.498], [5.584, 1.545, 11.027], [6.62, 9.999, 7.494], [1.799, 3.466, 8.442], [5.679, 4.941, 7.269], [5.818, 0.955, 5.321], [0.143, 7.903, 11.838], [1.825, 1.175, 6.176], [6.381, 6.984, 10.444], [1.164, 7.209, 6.387], [4.845, 2.131, 5.871], [5.746, 4.946, 5.636], [6.095, 3.73, 9.507], [9.642, 1.526, 15.603], [1.703, 10.051, 6.181], [0.747, 0.202, 11.008], [6.446, 7.013, 12.056], [9.272, 7.316, 14.374], [4.535, 4.003, 11.464], [5.318, 7.782, 7.509], [0.31, 5.913, 6.961], [3.46, 8.271, 5.835], [2.183, 10.462, 10.326], [8.858, 8.914, 8.66], [5.643, 9.071, 8.443], [3.298, 8.111, 10.512], [2.117, 8.838, 8.26], [7.311, 4.863, 5.171], [4.976, 3.59, 5.12], [1.847, 2.175, 7.464], [2.095, 8.552, 6.661], [9.166, 7.406, 9.193], [1.447, 3.661, 12.934], [7.573, 0.488, 9.679], [9.296, 1.217, 6.002], [9.51, 7.193, 12.742], [3.36, 3.971, 9.024], [4.357, 10.012, 8.761], [9.771, 6.56, 7.986], [7.863, 6.62, 9.791], [6.4, 3.652, 7.952], [5.002, 7.804, 5.909], [8.697, 2.614, 5.426], [10.336, 7.425, 10.33], [8.28, 0.032, 5.452], [5.726, 2.823, 13.382], [8.131, 2.219, 11.613], [5.154, 6.023, 9.931], [8.921, 0.027, 8.92], [7.126, 1.031, 11.123], [0.2, 9.497, 11.935], [6.719, 10.214, 5.856], [3.318, 1.574, 5.598], [5.481, 2.404, 7.382], [0.788, 1.466, 12.028], [1.961, 2.117, 13.037], [8.514, 4.124, 5.983], [10.136, 0.436, 9.899], [6.064, 8.851, 5.232], [4.817, 2.506, 12.075], [7.703, 7.207, 14.774], [1.253, 4.799, 7.693], [3.25, 7.767, 12.133], [6.572, 2.534, 21.757], [9.295, 9.574, 19.363], [8.036, 2.531, 23.15], [1.966, 1.467, 14.471], [6.79, 4.229, 15.835], [1.318, 6.034, 21.76], [1.319, 9.538, 21.757], [1.321, 2.537, 21.767], [9.294, 9.547, 21.56], [4.082, 7.788, 23.516], [7.992, 5.314, 18.142], [10.467, 0.778, 19.861], [4.944, 7.719, 19.978], [6.889, 4.279, 23.579], [4.046, 9.548, 21.561], [9.123, 10.196, 15.959], [5.458, 4.229, 19.923], [4.081, 4.286, 23.527], [5.458, 7.782, 22.051], [8.041, 6.031, 23.149], [2.623, 6.382, 18.382], [1.644, 7.786, 23.569], [9.297, 2.535, 21.568], [5.452, 0.784, 22.049], [6.262, 4.148, 17.713], [10.606, 6.038, 17.933], [8.063, 10.078, 17.671], [10.703, 0.787, 22.052], [10.345, 2.946, 17.88], [3.884, 6.203, 16.509], [4.184, 9.439, 19.425], [6.894, 7.782, 23.575], [4.17, 5.812, 19.512], [6.584, 0.838, 18.434], [8.041, 9.535, 23.146], [3.956, 2.737, 19.335], [2.328, 2.316, 18.373], [5.003, 0.828, 19.896], [2.791, 6.034, 23.146], [6.568, 9.533, 21.761], [2.789, 2.535, 23.154], [9.328, 4.286, 23.523], [7.712, 2.646, 18.218], [1.637, 0.784, 23.578], [10.415, 9.358, 17.514], [7.342, 10.351, 15.12], [10.596, 7.872, 19.848], [4.067, 4.39, 17.798], [9.328, 0.783, 23.524], [8.131, 7.873, 19.194], [2.738, 4.322, 19.94], [9.253, 6.208, 19.416], [6.886, 0.784, 23.575], [2.559, 9.121, 18.483], [4.079, 0.787, 23.523], [1.64, 4.288, 23.581], [10.706, 7.787, 22.047], [9.295, 2.379, 19.478], [1.262, 7.815, 17.718], [10.705, 4.283, 22.055], [7.933, 0.696, 19.885], [9.296, 6.037, 21.563], [9.333, 7.788, 23.516], [4.048, 6.032, 21.563], [2.79, 9.538, 23.144], [4.046, 2.539, 21.569], [5.453, 4.28, 22.054], [10.324, 4.3, 19.94], [6.57, 6.03, 21.764], [1.398, 4.338, 18.376], [5.488, 6.236, 17.915], [1.384, 4.112, 16.3], [9.254, 4.256, 16.085], [3.771, 6.37, 12.745], [10.141, 6.14, 15.037], [1.826, 5.59, 14.154], [2.196, 7.242, 16.033], [9.991, 3.541, 11.546], [1.592, 7.4, 12.376], [5.502, 9.624, 17.961], [3.909, 9.0, 12.901], [7.705, 1.9, 13.9], [5.724, 5.3, 13.778], [6.066, 8.867, 13.604], [8.97, 3.67, 13.79], [3.386, 1.853, 12.344], [9.84, 8.766, 14.808], [1.321, 1.878, 16.443], [3.843, 4.948, 15.042], [6.875, 7.835, 17.12], [5.3, 2.27, 17.827], [5.184, 7.311, 15.484]]}, "notes_on_the_results": {"known_limit": "Where our DFT code holds a lanthanide's 4f shell in the core, it uses pslibrary's PAW files with an added f projector. That projector was set by agreement with VASP, so a repeat in VASP isn't wholly independent. "}, "run_times": ["melt and quench of 2 cells with the learned potential PET-MAD, 64 runs (164 atoms): 1,934 to 5,823 s each on 4 vCPUs (AMD EPYC, Intel Xeon).", "r²SCAN relaxation in VASP, 128 runs (164 atoms): 898 to 4,539 s each on 16 vCPUs (AMD EPYC, Intel Xeon).", "HSE06 single point in VASP, 4 runs (164 atoms): 1,324 to 2,390 s each on 16 vCPUs (AMD EPYC, Intel Xeon)."]}